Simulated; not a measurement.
{"formula": "YMo2Si2C", "space_group": "P4/mmm", "property": "Bader charges", "method": {"name": "r²SCAN, with Bader's analysis of the density", "program": "our DFT code", "known_error": "In our tests on over 100 crystals, our DFT code's and VASP's mean charges of an element differed by 0.01 e in the median, and by about 0.3 e at most, in perchlorates, where our DFT code's match a calculation with all the electrons."}, "notes": ["A Bader charge is not an oxidation state: in a salt it's usually smaller, and in an alloy it also counts how the atoms share the space.", "Our own script averages the atoms' charges, and gives any maximum of the density on a bond between two like atoms of a non-metal or metalloid to those atoms.", "Electrons between the atoms, as in an electride, count as an atom's unless the density has a maximum there."], "values": {"mean_charges_e": {"Y": 1.78, "Mo": 0.56, "Si": -0.68, "C": -1.55}, "mean_basin_volumes_Å3": {"Y": 15.0, "Mo": 15.1, "Si": 18.4, "C": 11.2}}, "structure": {"cell": {"a": 4.201, "c": 5.291}, "sites": [["Y", "1a", 0, 0, 0], ["Mo", "2e", 0, 0.5, 0.5], ["Si", "2h", 0.5, 0.5, 0.2208], ["C", "1b", 0, 0, 0.5]], "relaxed_in": "r²SCAN", "starting_structure": "a calculated one from the Alexandria database"}, "ground_state": {"method": "r²SCAN", "program": "our DFT code", "energy_above_hull_meV_per_atom": 72, "magnetic_order": "none"}, "run_times": {"this_property": ["Our DFT code, r²SCAN single point with Bader charges (6 atoms, 972 k-points): 15 s on 4 vCPUs (AMD EPYC)."]}}